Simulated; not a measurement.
{"formula": "AuSe6Br2", "space_group": "P-1", "property": "relaxed structure and formation energy", "method": {"name": "r²SCAN+rVV10", "program": "dft", "known_error": "On crystals of molecules or chains in our tests, it missed measured formation enthalpies by 0.07 eV per atom and volumes by 3% on average. Its competing phases and elements may have used any of our builds. Put on one zero, their energies agreed within 0.13 meV per atom in nine of ten, but about one magnetic run in fifty ended in another state."}, "notes": ["The values with spin–orbit coupling rest on a further run, with no atom moved and the spins started along c. All the others leave it out.", "The hull is built from a list of measured and predicted phases of these elements, in the same method. Most of those were relaxed by a learned potential and then loosely by DFT, which in a few left the potential's cell as it was.", "In our tests the cohesive energies of 22 transition metals missed by 0.4 eV per atom on average, and a compound carries its elements' errors in proportion.", "A label such as Se1 counts that element's sites, in the structure's order.", "The formation energy is relative to fcc Au, trigonal Se and solid Br₂.", "A non-collinear magnetic order, of which none was calculated, may be lower.", "Its gap is called direct or indirect in the zone of the magnetic cell, which is twice as large as the crystal's primitive cell and folds its bands.", "r²SCAN+rVV10 can choose the wrong magnetic order, or give one to a crystal that really has none."], "caution": "Some of these results are doubtful; see the notes after them.", "values": {"formation_energy_eV_per_atom": -0.057, "energy_above_hull_meV_per_atom": 27, "cohesive_energy_eV_per_atom": 2.61, "band_gap_eV": 0.28, "gap_is_direct": false, "least_direct_gap_eV": 0.44, "density_g_per_cm3": 5.65, "volume_Å3_per_atom": 27.12, "magnetic_order": "antiferromagnetic", "kind_of_order_is_decided_in_this_method": true, "net_moment_μB_per_formula_unit": 0.0, "formation_energy_with_spin_orbit_eV_per_atom": -0.053, "band_gap_with_spin_orbit_eV": 0.27, "dimensions_of_bonding": 1, "is_polar": false, "nearest_neighbours_Å": {"Se–Se": 2.34, "Au–Se": 2.52, "Au–Br": 2.63}, "neighbours": {"Au": "2 Se at 2.52 Å and 4 Br (2 at 2.63 and 2 at 3.35 Å) [AuSe₂Br₂ square, angles 84 to 96°]", "Se1": "2 Se at 2.34 and 2.40 Å (97° apart)", "Se2": "2 Se at 2.40 Å and 1 Au at 2.52 Å", "Se3": "2 Se at 2.34 and 2.40 Å (96° apart)", "Br": "2 Au at 2.63 and 3.35 Å (91° apart)"}, "lowest_mixture_of_other_formulas": [{"formula": "Se", "share_of_atoms": 0.528}, {"formula": "AuSeBr", "space_group": "Pnma", "share_of_atoms": 0.333, "formation_energy_eV_per_atom": -0.186, "structure_is_from": "the Materials Project"}, {"formula": "SeBr4", "space_group": "C2/c", "share_of_atoms": 0.139, "formation_energy_eV_per_atom": -0.154, "structure_is_by_analogy": true}], "energy_above_that_mixture_meV_per_atom": 27}, "structure": {"cell": {"a": 4.299, "b": 7.752, "c": 8.038, "alpha": 66.51, "beta": 87.55, "gamma": 83.39}, "sites": [["Au", "1a", 0, 0, 0], ["Se", "2i", 0.0752, 0.516, 0.7634], ["Se", "2i", 0.1637, 0.7223, 0.2888], ["Se", "2i", 0.1562, 0.2231, 0.4809], ["Br", "2i", 0.429, 0.8392, 0.8493]], "relaxed_in": "r²SCAN+rVV10", "before_relaxation": {"source": "a calculated one, made by putting other elements into a structure from the Materials Project or the Crystallography Open Database and relaxing it with the learned potential PET-OMat", "space_group": "P-1", "cell": {"a": 4.837, "b": 7.968, "c": 8.04, "alpha": 67.55, "beta": 83.71, "gamma": 81.71}, "sites": [["Au", "1a", 0, 0, 0], ["Se", "2i", 0.0387, 0.517, 0.7609], ["Se", "2i", 0.1543, 0.7265, 0.2804], ["Se", "2i", 0.1615, 0.2321, 0.4766], ["Br", "2i", 0.403, 0.8681, 0.8304]]}}, "notes_on_the_results": {"notes": ["DFT reaches this structure both by itself and after a learned potential has taken the relaxation's first steps. No distortion of lower symmetry was looked for, except any that an order of spins or orbitals brings, so the crystal may be unstable against one.", "Through its 2 Se and 4 Br, Au shares edges with 2 Au.", "The strongest bonds, judged by their lengths, form chains, and the shortest contact between those is Se–Br at 3.30 Å.", "Another structure of this formula, one built by analogy in space group P2_1/c, lies 3 meV per atom above the crystal, which counts as a tie, and its volume is about 2% larger.", "Spin–orbit coupling changes the gap by at most a third, and on average narrows the direct gaps by under a third of the least one, so the bands are taken not to be inverted by it.", "In r²SCAN+rVV10, a gap as narrow as this crystal's is often half the real one, or less."]}, "run_times": {"relaxation_and_ground_state": ["r²SCAN+rVV10 single point, 18 runs: from 7 s (9 atoms, 45 k-points, spin-polarised) to 35 s (18 atoms, 80 k-points, spin-polarised, light settings) on 16 vCPUs, summing to 4.9 min.", "r²SCAN+rVV10 single point (9 atoms, 36 k-points, spin-polarised): 13 s on 4 vCPUs (AMD EPYC).", "r²SCAN+rVV10 relaxation, 6 runs (spin-polarised): from 13 s (9 atoms, 72 k-points, 2 steps) to 95 s (18 atoms, 180 k-points, 8 steps) on 16 vCPUs, summing to 4.7 min.", "r²SCAN+rVV10 single point with band energies, 4 runs (18 atoms, spin-polarised): from 16 s (30 k-points, bands at 14 k-points) to 88 s (180 k-points, bands at 169 k-points) on 16 vCPUs (AMD EPYC), summing to 4.0 min.", "r²SCAN+rVV10+SOC single point with band energies, 2 runs (18 atoms, 30 k-points): 46 s (bands at 14 k-points) and 74 s (with a search for the band edges over many further k-points) on 16 vCPUs (AMD EPYC).", "Together these used 4.2 vCPU-hours."]}}